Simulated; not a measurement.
{"formula": "Gd2CuO4", "space_group": "I4/mmm", "property": "the electronic and static permittivities, Born charges and optical vibrations at Γ", "method": {"name": "the dielectric response, starting from the crystal as relaxed in r²SCAN+D3", "program": "our DFT code", "run_in": "r²SCAN+D3, with PBEsol+U's ε∞", "as_run": ["Our DFT code calculated the vibrations at Γ and the Born charges in r²SCAN+D3, from the forces and the Berry phases with atoms moved, for the relaxed crystal, in its magnetic order and averaged over that order's domains. Perturbation theory here doesn't take that functional with spin, so the electronic permittivity is PBEsol+U's, on the same structure. HSE06 gave no electronic permittivity. The electrons did not reach self-consistency. So PBEsol stood in, with a U of 7 eV on Cu. In our tests PBEsol+U's value was 8 to 34% above HSE06's in seven magnets, so it doesn't compare well with another crystal's in HSE06."], "by_quantity": ["birefringence: PBEsol+U, on the structure from r²SCAN+D3, of the electrons alone, at long wavelengths; in size", "electronic permittivity: PBEsol+U, on the structure from r²SCAN+D3", "refractive index: PBEsol+U, on the structure from r²SCAN+D3, of the electrons alone, at long wavelengths"], "in_general": "Perturbation theory gives the electronic permittivity and, except in most magnets, the Born charges. Where it can't take the ground state's functional, another stands in. Harmonic vibrations give the ions' part. Against measurements, r²SCAN's electronic permittivity was typically 5% off (HSE06's 2%), at worst 31% high or 66% low, and the top frequency 3%. Across 120 crystals, r²SCAN's static permittivity was typically 4% off below 20, and 21% above. Our DFT code gives the electrons' response and force constants. A repeat uses VASP. Our own scripts take slopes where runs give only forces or Berry phases, impose symmetry and sum rules, find the modes, and apply Gonze and Lee's formulas."}, "structure": {"cell": {"a": 3.868, "c": 11.799}, "sites": [["Gd", "4e", 0, 0, 0.3503], ["Cu", "2a", 0, 0, 0], ["O", "4c", 0, 0.5, 0], ["O", "4d", 0, 0.5, 0.25]], "relaxed_in": "r²SCAN+D3", "starting_structure": "a calculated one from the Materials Project"}, "values": {"electronic_permittivity": "6.91 (in PBEsol+U, on the structure from r²SCAN+D3)", "static_permittivity": 19.4, "refractive_index": "2.628 (in PBEsol+U, on the structure from r²SCAN+D3)", "birefringence": "0.642 (in PBEsol+U, on the structure from r²SCAN+D3)", "lowest_optical_vibration_at_Γ_in_cm⁻¹": "117 (in r²SCAN+D3)", "highest_vibration_at_Γ_without_the_longitudinal_shift_in_cm⁻¹": "569 (in r²SCAN+D3)", "highest_vibration_at_Γ_with_the_longitudinal_shift_in_cm⁻¹": 625}, "notes_on_the_results": {"notes": ["Our DFT code calculated the vibrations at Γ and the Born charges in r²SCAN+D3, from the forces and the Berry phases with atoms moved, for the relaxed crystal, in its magnetic order and averaged over that order's domains. Perturbation theory here doesn't take that functional with spin, so the electronic permittivity is PBEsol+U's, on the same structure. HSE06 gave no electronic permittivity. The electrons did not reach self-consistency. So PBEsol stood in, with a U of 7 eV on Cu. In our tests PBEsol+U's value was 8 to 34% above HSE06's in seven magnets, so it doesn't compare well with another crystal's in HSE06.", "Electronic permittivity ε∞, with the ions held: 7.98 in the plane of a and b and 4.76 along c, with a mean of 6.91. Well below the gap and above the vibrations, the mean gives a refractive index of 2.628, and the birefringence is 0.642, with the lower index for a field along c.", "Born charges in e, as means over directions: Gd +3.98, Cu +1.94 (principal values +0.56, +2.63 and +2.63), O1 −2.33 (principal values −3.06, −2.09 and −1.83), O2 −2.62 (principal values −2.79, −2.79 and −2.28).", "Static permittivity, with the ions free and the cell held: 22.0 in the plane of a and b and 14.4 along c, with a mean of 19.4. Of the 12.5 that the ions add to the mean, 4.43 comes from the vibration at 296 cm⁻¹ (kinetic energy 81% O and 17% Cu), 3.07 from that at 117 cm⁻¹ (51% Cu, 29% O and 20% Gd) and 2.65 from that at 266 cm⁻¹ (85% O). The polar vibrations' mean frequency, weighted by what each adds and taken over inverse squares, is 190 cm⁻¹.", "Optical vibrations at Γ, without the longitudinal shift, in cm⁻¹: 117* (×2), 120 (×2), 135*, 221, 266*, 274, 296* (×2), 353, 358* (×2), 522 (×2), 522*, 569* (×2). Those marked * are infrared-active. The lowest one's kinetic energy is 51% Cu, 29% O and 20% Gd, and the highest one's 87% O and 13% Cu. With the field that a long polar wave brings, the highest frequency in any direction is 625 cm⁻¹.", "For comparison, the crystal was relaxed again and calculated wholly in PBEsol, with a U of 7 eV on Cu, without dispersion forces. Its volume there is 0.5% smaller. That gives a mean electronic permittivity of 6.94 and a static one of 21.8, with the lowest vibration at 110 cm⁻¹."]}, "run_times": {"this_calculation": ["Our DFT code, r²SCAN+D3 finite-difference Γ-point phonons with their ground state (14 atoms, 128 k-points, spin-polarised): 14 min on 16 vCPUs (Intel Xeon).", "Our DFT code, r²SCAN+D3 single point with Berry-phase polarisation, 10 runs (14 atoms, 7×7×7 k-mesh, spin-polarised): 82 s to 7.5 min each on 16 vCPUs, summing to 26 min.", "Our DFT code, HSE06 single point, with its SCF unconverged, 2 runs (14 atoms, 48 k-points, spin-polarised): 67 s to 2.1 min each on 16 vCPUs (AMD EPYC).", "Our DFT code, PBEsol+U single point, 9 runs (14 atoms, spin-polarised): from 9 s (36 k-points, light settings) to 42 s (256 k-points) on 4 vCPUs (Intel Xeon), summing to 2.9 min.", "Our DFT code, PBEsol+U search for the lowest filling of the orbitals, 3 runs (14 atoms, 3×3×3 k-mesh, spin-polarised, light settings): 7 to 16 s each on 4 vCPUs (Intel Xeon), summing to 31 s.", "Our DFT code, PBEsol+U single point with band energies, 2 runs (14 atoms, 200 k-points, bands at 134 k-points, spin-polarised): 14 to 18 s each on 16 vCPUs (AMD EPYC).", "Our DFT code, PBEsol+U single point with band energies, 4 runs (14 atoms, 200 k-points, spin-polarised): from 24 s (bands at 20 k-points) to 61 s (bands at 8 k-points) on 4 vCPUs, summing to 3.1 min.", "Our DFT code, PBEsol+U DFPT permittivity and Born charges with their ground state (14 atoms, 200 k-points, 800-point k-mesh for the field's response in a reduced basis, spin-polarised): 5.1 min on 16 vCPUs (AMD EPYC).", "Our DFT code, PBEsol+U relaxation (14 atoms, 120 k-points, spin-polarised, 4 steps): 24 s on 16 vCPUs (AMD EPYC).", "Our DFT code, PBEsol+U DFPT Γ-point phonons, permittivity and Born charges with their ground state (14 atoms, 200 k-points, 800-point k-mesh for the field's response in a reduced basis, spin-polarised): 25 min on 16 vCPUs (Intel Xeon).", "Together these used 20 vCPU-hours."]}}